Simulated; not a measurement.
{"formula": "Ni2S", "space_group": "C2/c", "property": "Bader charges", "method": {"name": "r²SCAN, with Bader's analysis of the density", "program": "our DFT code", "known_error": "In our tests on over 100 crystals, our DFT code's and VASP's mean charges of an element differed by 0.01 e in the median, and by about 0.3 e at most, in perchlorates, where our DFT code's match a calculation with all the electrons."}, "notes": ["A Bader charge is not an oxidation state: in a salt it's usually smaller, and in an alloy it also counts how the atoms share the space.", "Our own script averages the atoms' charges, and gives any maximum of the density on a bond between two like atoms of a non-metal or metalloid to those atoms.", "Electrons between the atoms, as in an electride, count as an atom's unless the density has a maximum there."], "caution": "The crystal's structure or ground state is in some doubt; see the notes after the results.", "values": {"mean_charges_e": {"Ni": 0.35, "S": -0.69}, "mean_basin_volumes_Å3": {"Ni": 11.5, "S": 15.8}}, "structure": {"cell": {"a": 4.003, "b": 6.855, "c": 5.665, "beta": 95.06}, "sites": [["Ni", "8f", 0.2494, 0.0843, 0.1023], ["S", "4e", 0, 0.8409, 0.25]], "relaxed_in": "r²SCAN", "starting_structure": "a calculated one from the Alexandria database"}, "ground_state": {"method": "r²SCAN", "program": "our DFT code", "energy_above_hull_meV_per_atom": 98, "magnetic_order": "none"}, "notes_on_the_results": {"notes": ["The remaining notes are on the crystal's structure and ground state.", "Another structure of this formula, one from Alexandria in space group Cmc2_1, lies 28 meV per atom below the crystal."]}, "run_times": {"this_property": ["Our DFT code, r²SCAN single point with Bader charges (6 atoms, 1,152 k-points): 61 s on 4 vCPUs (Intel Xeon)."]}}